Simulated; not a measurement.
{"formula": "Pu2Cl3F", "space_group": "C2/m", "property": "magnetic ground state among collinear orders", "method": {"name": "r²SCAN+U (U = 1 eV on Pu)", "program": "dft", "known_error": "Our tests don't give its error for the magnetic order of a compound of Np or Pu, and it can choose the wrong order, or give one to a crystal that really has none."}, "notes": ["The moments are spins alone, and a site's is that within a sphere whose radius is about 0.4 of its atom's shortest bond.", "A label such as Pu1 counts that element's sites, in the structure's order.", "The values with spin–orbit coupling rest on a further run, with no atom moved and the spins started along c. All the others leave it out. A small change in an actinide's spin doesn't show that the coupling matters little.", "The moments on plutonium are the spins alone, without the orbital moment, which opposes the spin and is usually as large or larger. The real moments on plutonium, and their order, may be quite different, and in many such metals they vanish. With five 5f electrons plutonium's real moment is about 1 μB at most, and with six it is zero, so a larger spin here doesn't mean a larger real moment."], "caution": "Some of these results are doubtful; see the notes after them.", "values": {"magnetic_order": "antiferromagnetic", "kind_of_order_is_decided_in_this_method": false, "net_moment_μB_per_formula_unit": 0.0, "site_moments_μB": {"Pu1": [5.11, -5.11], "Pu2": [5.03, -5.03]}, "with_spin_orbit": {"sizes_of_spin_moments_μB": {"Pu": 4.9}}, "without_it_on_the_same_k_points": {"sizes_of_spin_moments_μB": {"Pu": 5.07}}, "list_of_orders": [{"order": "the ground state's order (spins opposed in all of the Pu1–Pu2 pairs at 4.19 Å, none of the Pu2–Pu2 pairs at 4.49 Å, all of the Pu1–Pu1 pairs at 4.86 Å and none of the Pu1–Pu2 pairs at 5.71 Å)", "energy_meV_per_magnetic_atom": -4.1}, {"order": "spins opposed in all of the Pu1–Pu2 pairs at 4.19 Å, none of the Pu2–Pu2 pairs at 4.49 Å, none of the Pu1–Pu1 pairs at 4.86 Å and all of the Pu1–Pu2 pairs at 5.71 Å", "energy_meV_per_magnetic_atom": -2.1}, {"order": "parallel spins", "energy_meV_per_magnetic_atom": 0}]}, "structure": {"cell": {"a": 15.077, "b": 4.186, "c": 10.618, "beta": 112.22}, "sites": [["Pu", "4i", 0.0944, 0, 0.4492], ["Pu", "4i", 0.3584, 0, 0.1803], ["Cl", "4i", 0.1558, 0, 0.0126], ["Cl", "4i", 0.2737, 0, 0.3847], ["Cl", "4i", 0.4402, 0, 0.7527], ["F", "4i", 0.0884, 0, 0.6861]], "relaxed_in": "r²SCAN+U (U = 1 eV on Pu)", "starting_structure": "a calculated one from the Alexandria database"}, "ground_state": {"method": "r²SCAN+U", "program": "dft", "energy_above_hull_meV_per_atom": 35}, "notes_on_the_results": {"notes": ["By their coarse meshes of k-points, the list's energies can be several meV off.", "The lowest calculated mixture of competing phases rests on the fitted energy of Pu, with which that metal's compounds can be off by 1 eV for each of its atoms. Alloys and other metal-rich compounds of Pu are left out in r²SCAN+U, and one of them might lower the mixture.", "The magnetic order is undecided, since the lowest states are too close to rank with confidence. One of them has a net moment of 0.5 μB per formula unit, and the values are for another. Spins are parallel out to 3.40 Å, and opposed in all of the Pu1–Pu2 pairs at 4.19 Å and in none of the Pu1–Pu1 pairs at 4.19 Å. The pairs that Cl bridges at over 140° are Pu–Cl–Pu at 5.71 Å (148°), all parallel.", "This is the lowest state found from 27 collinear starts. The list's distances and energies, per Pu, are from rougher runs with fewer k-points, on the structure relaxed from parallel spins. With the two compared states relaxed and with the full k-points, this state lies 5.9 meV per Pu below parallel spins. The list leaves out further states, from +2.5 up.", "The electrons with a U may settle in several states, and this is the lowest that a search found in this cell.", "The crystal comes out as a metal with its U, which suits insulators: a U favours moments, and an order of charges or orbitals that would open a gap can be missed."]}}